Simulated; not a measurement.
{"formula": "Na2InO2F", "space_group": "Pmmn", "property": "band gap", "method": {"name": "HSE06, without phonons or spin–orbit coupling, but for the values that name the coupling", "program": "dft", "known_error": "In our tests on 31 oxides and halides of Zn, Cd, Ga, In, Ge, Sn or Sb, HSE06's gap was nearly always narrower than the measured one, by 0.55 eV on average."}, "notes": ["Coordinates of k are in the reciprocal axes of the conventional cell."], "structure": {"origin_choice": 2, "cell": {"a": 3.217, "b": 4.574, "c": 9.973}, "sites": [["Na", "2a", 0.25, 0.25, 0.085], ["Na", "2a", 0.25, 0.25, 0.7603], ["In", "2a", 0.25, 0.25, 0.4078], ["O", "2b", 0.25, 0.75, 0.4376], ["O", "2b", 0.25, 0.75, 0.731], ["F", "2b", 0.25, 0.75, 0.079]], "relaxed_in": "r²SCAN", "starting_structure": "a calculated one, made by putting other elements into a structure from the Materials Project or the Crystallography Open Database and relaxing it with the learned potential PET-OMat"}, "values": {"band_gap_eV": 3.6, "gap_type": "direct", "valence_top_at": "Γ", "conduction_bottom_at": "Γ", "least_direct_gap_eV": 3.6, "band_gap_with_spin_orbit_eV": 3.6}, "ground_state": {"method": "r²SCAN", "program": "dft", "energy_above_hull_meV_per_atom": 27, "band_gap_eV": 2.73, "magnetic_order": "none"}, "notes_on_the_results": {"notes": ["The valence bands are as high at the zone-boundary point k = (0, 0, 0.5), to within 0.01 eV.", "Spin–orbit coupling doesn't change the gap in r²SCAN on this structure, and so is taken not to change HSE06's."]}, "run_times": {"this_property": ["HSE06 single point with band energies (12 atoms, 64 k-points, bands at 1 k-point): 17 s on 16 vCPUs (Intel Xeon).", "r²SCAN+SOC single point with band energies (12 atoms, 64 k-points, with a search for the band edges over many further k-points): 11 s on 16 vCPUs (Intel Xeon).", "Together these used 7.5 vCPU-minutes.", "Of these, the runs added for a study of the band edges with spin–orbit coupling (methods run: r²SCAN+SOC) used 2.9 vCPU-minutes.", "A calculation may also rest on runs that weren't added for it."]}}